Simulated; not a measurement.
{"formula": "Cs2NaVO4", "space_group": "P2_1/m", "property": "Bader charges", "method": {"name": "r²SCAN, with Bader's analysis of the density", "program": "our DFT code", "known_error": "In our tests on over 100 crystals, our DFT code's and VASP's mean charges of an element differed by 0.01 e in the median, and by about 0.3 e at most, in perchlorates, where our DFT code's match a calculation with all the electrons."}, "notes": ["A Bader charge is not an oxidation state: in a salt it's usually smaller, and in an alloy it also counts how the atoms share the space.", "Our own script averages the atoms' charges, and gives any maximum of the density on a bond between two like atoms of a non-metal or metalloid to those atoms.", "The remaining notes are on the crystal's structure and ground state.", "In a chromate or an alkali metal's vanadate, the gap in r²SCAN can be too wide, as four were by 15 to 23% in our tests."], "values": {"mean_charges_e": {"Cs": 0.85, "Na": 0.88, "V": 2.2, "O": -1.2}, "mean_basin_volumes_Å3": {"Cs": 33.6, "Na": 8.5, "V": 7.5, "O": 17.9}}, "structure": {"cell": {"a": 6.054, "b": 6.164, "c": 8.32, "beta": 92.99}, "sites": [["Cs", "2e", 0.1545, 0.25, 0.1829], ["Cs", "2e", 0.6996, 0.25, 0.4883], ["Na", "2e", 0.6291, 0.25, 0.9743], ["V", "2e", 0.2063, 0.25, 0.7594], ["O", "2e", 0.1987, 0.25, 0.5538], ["O", "2e", 0.9403, 0.25, 0.8229], ["O", "4f", 0.3462, 0.0251, 0.8328]], "relaxed_in": "r²SCAN", "starting_structure": "a measured one from the Crystallography Open Database"}, "ground_state": {"method": "r²SCAN", "program": "our DFT code", "energy_above_hull_meV_per_atom": 0, "magnetic_order": "none"}, "run_times": {"this_property": ["Our DFT code, r²SCAN single point with Bader charges (16 atoms, 120 k-points): 13 s on 16 vCPUs (AMD EPYC)."]}}